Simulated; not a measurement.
{"defect": "Al in place of Hf", "place": "9.4 Å from the electrode's outer plane at interface 2, in the amorphous HfO₂", "stack": "amorphous HfO₂ between TiN(001) electrodes with 5.2 more O per nm²", "series": ["Al in place of the oxide's cation, in a stack of amorphous HfO₂ between TiN(001) electrodes with 5.2 more O per nm², by its depth", "Impurities in place of the oxide's cation in the middle of the oxide, in a stack of amorphous HfO₂ between TiN(001) electrodes with 5.2 more O per nm², by the element", "Al in place of the oxide's cation in the middle of the oxide, for amorphous HfO₂ between electrodes, by the electrode"], "model": "The clean cell has 301 atoms and an area of 116 Å², with sides of 10.8 and 10.8 Å. It repeats the electrode and the oxide with no vacuum, so it's a shorted capacitor with two interfaces, whose outer planes of metal are 20.0 Å apart. The electrode is 5 atomic planes of rock-salt TiN(001). It has r²SCAN's lattice. The oxide has 6 O atoms beyond its formula for each interface. So thin a glass lies partly in layers along the electrodes. In r²SCAN this glass's bands lie about 0.3 eV higher in its middle than near its faces, which a charged defect feels, and which the given edges average out. The learned potential PET-MAD melted the oxide and cooled it over 19 ps to its bulk's density, with springs that kept the electrode whole and the layers from mixing. r²SCAN took the lowest of 3 such stacks, tried 14 local disturbances on it (none of the last round lowered it by over 0.06 eV), and relaxed its atoms and period. It is one model, and a real interface has many structures. A barrier comes from a straight line through the oxide's inner potentials, extended towards the metal, though in a glass they can bend. ", "method": "Plane-wave PAW DFT, with waves that fade out about a cutoff of 510 eV and end at 561, a shifted 2×2×1 k-mesh and 0.2 eV of Gaussian smearing, extrapolated to none. The meta-GGA r²SCAN and the screened hybrid HSE06 each relaxed all the atoms, and the meta-GGA LAK is a single point on r²SCAN's structures. Each functional's last run had a search for lower electronic states, and a free spin unless a note says otherwise. A hybrid gives the oxide the widest gap of these, and is the least suited to the metal. The learned potential PET-MAD relaxed 16 starts at this site. r²SCAN relaxed 4 of the resulting forms, and then the lowest with its ions moved as for a higher and a lower charge. HSE06 began from r²SCAN's lowest, from any near rival of another charge, and with those moves if a level lay near the Fermi level. Before r²SCAN's lowest form was chosen, another learned potential relaxed 64 distortions of the best so far, which gave no new form to try. The lattice is the clean stack's. Every formation energy includes r²SCAN's step to a 4×4×1 mesh, which is −0.07 eV. The oxide's band edges are its bulk's in the same functional, lined up by the potential at its inner atoms. A glass's lie in the tails of its bands. The cell is neutral, so any charge on the defect comes from the electrodes, whose Fermi level sets it. Every value is for this cell's 8.6 × 10¹³ defects per cm², with no correction to a lone defect. Inside the oxide that density favours smaller charges, lowers a positive defect's levels and raises a negative one's. No value has vibrations or temperature.", "known_errors": "Against 10 measured barriers for electrons, in stacks with stoichiometric interfaces, HSE06 was 1.34 eV off on average (42% of their size), mostly too low. That failed our check, as it did no better between like cases than predicting no change. Against 8 measured barriers for electrons, in stacks with oxidised interfaces, HSE06 was 0.80 eV off on average (25% of their size), mostly too low. That failed our check, as it did no better between like cases than predicting no change. A defect's shift of the barrier had the measured sign in 9 of 9 cases in HSE06, as a median over sites, though 7 of those medians were under 0.1 eV. No formation energy or size of a shift was checked. Where this model's barriers differ from a real gate's, a defect inside the oxide can take another charge there, and its energy differs by about its charge times that. In r²SCAN, doubling the cell's area (at one k-point) lowered the formation energies of charged defects inside the oxide by 0.07 to 0.21 eV in HfO₂ (four cases, averaging 3.5% of their mean size) and by 0.4 to 0.5 eV in SiO₂ (three, 23%). It moved two in amorphous Al₂O₃ by −0.1 and +0.7 eV, the second of which had rebuilt the small cell's glass, and two at an interface by up to 0.06 eV. A harder search, from other random starts, agreed within 0.02 eV in 22 of 23 sampled cases, and lowered one O vacancy in a glass by 1.4 eV (23%). Both used only PET-MAD. Further starts from another learned potential lowered 5 of 50 cases by over 0.1 eV, by a median of 0.4 eV (19%) and up to 4.8, and the method says whether this case had those. No search annealed, so a lower form can still be missed, above all in a glass.", "notes": ["In HSE06 the bonding also changed over 5 Å from the defect (O149–Hf154), which is particular to this model, and the bands' shifts include that dipole."], "conventions": "A formation energy exchanges atoms with fcc Al and hcp Hf. A solid element has its r²SCAN structure and no spin, and a hybrid's energy for a metal is a doubtful zero. Edges and peaks count from the Fermi level, and the near atoms' places from the defect, with z rising through the oxide from interface 1 to 2. The barrier runs from the Fermi level to the oxide's conduction edge, and HSE06's is for its own relaxed stack. The bands' shift fades towards a far electrode because the two are shorted. A peak is one in the density of Kohn–Sham states on the oxide's atoms near the defect, between −5 and +2.8 eV, and isn't a charge transition level. An orbital of both spins that lay wholly on those atoms would count as two states. The defect's charge state counts from the clean site, and is inferred from the count of electrons, the spin and the electrode's gain of Bader electrons, where those agree. Other charge states are given if they were found within 0.7 eV in r²SCAN, or 0.35 in HSE06. The electrode's gain is a tenth to four fifths of the charge, since the oxide's polarisation offsets part of it, and its outer layer can take part.", "the_site_in_the_clean_stack_in_r²SCAN": [{"atom": "Hf195", "bonds_angstrom": ["O 2.03", "O 2.07", "O 2.10", "O 2.11", "O 2.16", "O 2.33", "O 2.63"], "bader_charge": 2.71}], "formation_energy_eV": {"HSE06": 2.81, "LAK": 2.74, "r²SCAN": 2.85}, "inferred_charge_state": {"HSE06": "−1", "LAK": "−1", "r²SCAN": "−1"}, "electron_barrier_of_the_clean_interface_eV": {"HSE06": 2.9, "LAK": 2.66, "r²SCAN": 2.6}, "agreement_of_the_functionals": {"formation_energy": "the same sign in all, with a spread of 0.11 eV, or 4% of its mean size"}, "relaxed_structure": {"HSE06": {"bonds_angstrom": {"Al302": {"O231": 1.78, "O190": 1.8, "O229": 1.82, "O155": 1.87}}, "new_bonds_between_host_atoms_angstrom": {"O148–Hf267": 2.36, "Hf208–O231": 2.48}, "broken_bonds_angstrom": {"O149–Hf154": 2.85}, "largest_move_of_a_host_atom_angstrom": {"within 5 Å": 0.5, "beyond": 0.26}, "near_atoms_angstrom": {"Al302": [0.0, 0.0, 0.0], "O231": [0.47, -1.72, 0.0], "O190": [0.12, 0.32, -1.77], "O229": [1.33, 1.01, 0.72], "O155": [-1.35, -0.29, 1.26], "O242": [-1.98, -1.26, -0.84], "O148": [-2.44, 1.08, -1.29], "Hf144": [-1.45, -2.63, 0.64], "O258": [1.09, -1.14, 2.73], "Hf267": [-1.66, -0.65, -2.68], "O243": [-0.73, 3.12, 0.62], "Hf240": [-3.3, 0.11, 0.24], "Hf150": [1.78, 1.19, -2.59], "O186": [-0.43, 1.8, 2.91], "Hf218": [1.85, -2.57, 1.39], "Hf177": [-0.84, -0.43, 3.35], "O138": [3.21, 0.43, -1.37]}}, "r²SCAN": {"bonds_angstrom": {"Al302": {"O231": 1.79, "O190": 1.8, "O229": 1.82, "O155": 1.87}}, "new_bonds_between_host_atoms_angstrom": {"O148–Hf267": 2.38, "Hf208–O231": 2.46}, "largest_move_of_a_host_atom_angstrom": {"within 5 Å": 0.48, "beyond": 0.23}}}, "other_minima_without_the_electronic_search": {"HSE06": [{"eV_higher": 0.41, "bonded_to": "five O"}], "r²SCAN": [{"eV_higher": 0.28, "bonded_to": "five O"}]}, "electrons": {"HSE06": {"oxide_edges_nearest_the_defect_in_the_clean_stack_eV": {"valence": -2.75, "conduction": 2.81}, "those_edges_as_the_layer_of_defects_shifts_them_eV": {"valence": -2.47, "conduction": 3.09}, "peaks_that_it_adds_in_that_gap": "none found", "bader_electrons_gained_by_the_electrode": -0.34, "bader_charges": {"Al302": 2.57, "O231": -1.51, "O190": -1.51, "O229": -1.5, "O155": -1.51}, "their_changes_from_the_clean_stack": {"O231": -0.15, "O190": -0.14, "O229": -0.13, "O155": -0.13}, "spin_on_the_near_atoms_muB": 0.0, "shift_of_the_oxide's_bands_eV_by_distance_from_that_interface": {"4 Å": 0.12, "7 Å": 0.2, "11 Å": 0.3, "14 Å": 0.21, "16 Å": 0.12}}, "LAK": {"oxide_edges_nearest_the_defect_in_the_clean_stack_eV": {"valence": -2.02, "conduction": 2.56}, "those_edges_as_the_layer_of_defects_shifts_them_eV": {"valence": -1.72, "conduction": 2.86}, "peaks_that_it_adds_in_that_gap": "none found", "bader_electrons_gained_by_the_electrode": -0.35, "bader_charges": {"Al302": 2.59, "O231": -1.52, "O190": -1.51, "O229": -1.51, "O155": -1.51}, "their_changes_from_the_clean_stack": {"O231": -0.15, "O190": -0.15, "O229": -0.13, "O155": -0.12}, "spin_on_the_near_atoms_muB": 0.0, "shift_of_the_oxide's_bands_eV_by_distance_from_that_interface": {"4 Å": 0.13, "7 Å": 0.21, "11 Å": 0.31, "14 Å": 0.22, "16 Å": 0.15}}, "r²SCAN": {"oxide_edges_nearest_the_defect_in_the_clean_stack_eV": {"valence": -1.94, "conduction": 2.5}, "those_edges_as_the_layer_of_defects_shifts_them_eV": {"valence": -1.65, "conduction": 2.79}, "peaks_that_it_adds_in_that_gap": "none found", "bader_electrons_gained_by_the_electrode": -0.33, "bader_charges": {"Al302": 2.58, "O231": -1.5, "O190": -1.5, "O229": -1.49, "O155": -1.5}, "their_changes_from_the_clean_stack": {"O231": -0.16, "O190": -0.15, "O229": -0.14, "O155": -0.13}, "spin_on_the_near_atoms_muB": 0.0, "shift_of_the_oxide's_bands_eV_by_distance_from_that_interface": {"4 Å": 0.12, "7 Å": 0.21, "11 Å": 0.3, "14 Å": 0.22, "16 Å": 0.14}}}, "run_times": ["search of the defect's forms with the learned potential PET-MAD (301 atoms): 265 s on 16 vCPUs (Intel Xeon).", "relaxation with r²SCAN (301 atoms): 154 s on 16 vCPUs (AMD EPYC).", "single point with r²SCAN, 5 runs (301 atoms): 286 to 1,291 s each on 32 vCPUs (AMD EPYC, Intel Xeon).", "relaxation with r²SCAN, 6 runs (301 atoms): 442 to 783 s each on 32 vCPUs (AMD EPYC, Intel Xeon).", "relaxations with a learned potential, and not DFT (301 atoms): 16 s on one shared H100.", "single point with HSE06, 3 runs (301 atoms): 237 to 254 s each on one H200.", "relaxation with HSE06, 4 runs (301 atoms): 42 to 83 s each on one H200.", "single point with LAK, 3 runs (301 atoms): 704 to 1,517 s each on 32 vCPUs (AMD EPYC, Intel Xeon)."]}